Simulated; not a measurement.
{"formula": "Cd(OH)Cl", "space_group": "P6_3mc", "property": "surface energy and band edges", "of": {"face": "(0 0 0 1)", "terminations": ["Cl, with Cd at 1.70 Å beneath it as cut", "H, with O at 0.97 Å beneath it as cut"]}, "method": {"name": "r²SCAN+rVV10 on a slab", "program": "dft"}, "notes": ["The cut breaks only long contacts, 25.7 H–Cl (2.65 Å) per nm², for the two new faces together.", "The slab's two sides differ, so its energy and stress are their means, and any pair of numbers is in the order of the terminations.", "The slab is bare and stoichiometric. A learned potential (PET-OMat) chose its cut.", "The remaining notes are on the crystal's structure and ground state.", "The gap in r²SCAN+rVV10 is typically 20 to 30% too narrow, by our tests."], "caution": "Some of these results are doubtful; see the notes after them.", "values": {"mean_surface_energy_J_per_m2": null, "ionisation_energy_eV": null, "electron_affinity_eV": null}, "structure": {"cell": {"a": 3.674, "c": 10.079}, "sites": [["Cd", "2b", "1/3", "2/3", 0], ["O", "2a", 0, 0, 0.0773], ["H", "2a", 0, 0, 0.1735], ["Cl", "2b", "1/3", "2/3", 0.3311]], "relaxed_in": "r²SCAN+rVV10", "starting_structure": "a measured one from the Crystallography Open Database", "slab": {"atoms": 24, "thickness_A": 30.2, "surface_cell": {"a": 3.67, "b": 3.67, "gamma": 120.0}}}, "ground_state": {"method": "r²SCAN+rVV10", "program": "dft", "energy_above_hull_meV_per_atom": 0, "magnetic_order": "none"}, "notes_on_the_results": {"notes": ["As cut, the slab has an electric field inside, from a polar cut or from charge that passes between its sides, and it wasn't relaxed. Another termination of this face needn't have one. Such a field tilts a slab's levels, and makes its energy depend on its thickness. So its figures are unreliable, and none is given as a value."], "on_the_method": {"known_error": "None applies, since it gives no value."}}, "run_times": {"this_property": ["The learned potential PET-OMat, first guess at the structure, which DFT may not use (8 atoms): 17 s on 4 vCPUs (AMD EPYC).", "The learned potential PET-OMat, screening and relaxations of candidate slabs, 5 runs (at most 128 atoms): from 45 s (1 face) to 10 min (13 faces) on 16 vCPUs (AMD EPYC), summing to 19 min.", "r²SCAN+rVV10 relaxation in a fixed cell, 2 runs (10 k-points, cell with vacuum): 23 s (32 atoms, 6 steps) and 33 s (48 atoms, 5 steps) on 16 vCPUs (AMD EPYC).", "r²SCAN+rVV10 single point, 11 runs: from 7 s (8 atoms, 108 k-points) to 2.2 min (8 atoms, 1,875 k-points) on 4 vCPUs (AMD EPYC), summing to 7.0 min.", "r²SCAN+rVV10 single point, 9 runs: from 18 s (24 atoms, 225 k-points, cell with vacuum) to 4.4 min (88 atoms, 45 k-points, cell with vacuum) on 16 vCPUs (AMD EPYC), summing to 11 min.", "r²SCAN+rVV10 single point with band energies (48 atoms, 12 k-points, bands at 21 k-points, cell with vacuum): 44 s on 16 vCPUs (AMD EPYC).", "r²SCAN+rVV10 single point with band energies, 2 runs (8 atoms, bands at 1 k-point): 6 s (72 k-points) and 7 s (50 k-points) on 4 vCPUs (AMD EPYC).", "HSE06 single point with band energies (8 atoms, 50 k-points, bands at 2 k-points): 13 s on 16 vCPUs (AMD EPYC).", "HSE06 single point (32 atoms, 8 k-points, cell with vacuum): 75 s on 16 vCPUs (AMD EPYC).", "Together these used 9.4 vCPU-hours.", "These runs were for 5 cuts of its faces together."]}}